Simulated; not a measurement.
{"formula": "Pd12Cu3Ga", "space_group": "P4/mmm", "property": "optical response and colour of a metal", "method": {"name": "r²SCAN", "program": "dft", "known_error": "In our tests on 21 metals, its reflectance near 633 nm missed the measured one by 4 percentage points in the median, but by 19 to 28 in copper, TiN and AuAl₂, and in an earlier test by 38 in VN."}, "notes": ["The spectrum is that of independent particles, without local fields or spin–orbit coupling. The free electrons' damping isn't calculated, but taken as 0.1 eV. The transitions between bands are smeared by 0.1 eV, and their lifetimes, which would smooth peaks and dips, are left out.", "A reflectance is a flat surface's at normal incidence, and the colour is that of its mirror reflection in daylight. They and ε are means over polarisations. The film is free-standing and has that mean ε, and the sunlight is AM1.5G. The sphere is far smaller than the wavelength, and a value for a range is a mean over photon energy.", "The lowest plasmon is taken as the first energy at which ε₁ rises through zero with an ε₂ under 2, or under 5 if that zero is sharp."], "values": {"unscreened_plasma_energy_of_free_electrons_eV": 5.29, "least_unscreened_plasma_energy_over_polarisations_eV": 5.18, "polarisation_of_plasmon_and_onset": "none, as they are those of the mean ε", "lowest_plasmon_eV": null, "interband_onset_eV": null, "reflectance_percent": {"450 nm": 62, "550 nm": 66, "633 nm": 69, "650 nm": 69}, "permittivity_at_633_nm": {"ε1": -13, "ε2": 18}, "interband_ε2": {"0.5 eV": 99, "0.75 eV": 49, "1 eV": 37, "1.25 eV": 28, "1.5 eV": 24, "2 eV": 17, "3 eV": 9.6, "5 eV": 6.2}, "plasmonic_quality_−ε1/ε2_at_633_nm": 0.72, "colour_CIELAB": {"L*": 85, "a*": 0, "b*": 4, "C*": 4}, "sunlight_absorbed_by_an_opaque_piece_percent": 28, "daylight_through_a_10_nm_film_percent": 25, "width_of_hyperbolic_range_eV": 0.0, "absorption_of_a_small_sphere_in_water_um2_per_um3": {"400 to 700 nm": 18, "700 to 1350 nm": 3.7}, "mean_interband_ε2_from_800_to_2500_nm": 43}, "structure": {"cell": {"a": 3.859, "c": 15.317}, "sites": [["Pd", "1a", 0, 0, 0], ["Pd", "1b", 0, 0, 0.5], ["Pd", "2g", 0, 0, 0.2483], ["Pd", "4i", 0, 0.5, 0.1241], ["Pd", "4i", 0, 0.5, 0.3738], ["Cu", "1c", 0.5, 0.5, 0], ["Cu", "2h", 0.5, 0.5, 0.249], ["Ga", "1d", 0.5, 0.5, 0.5]], "relaxed_in": "r²SCAN", "starting_structure": "a calculated one from the Alexandria database"}, "ground_state": {"method": "r²SCAN", "program": "dft", "energy_above_hull_meV_per_atom": 27, "magnetic_order": "none"}, "notes_on_the_results": {"notes": ["The free electrons' plasma energy is 5.29 eV (5.3 across c and 5.2 along c). The mean ε₁ first rises through zero at 7.49 eV, but with an ε₂ of 2.4 that is too damped to count as a plasmon. With such a loss a zero counts only if its width is under a fifth of its energy, and this one's width is 4.64 eV. The mean ε has no plasmon up to 24 eV.", "The mean ε₂ of the transitions between bands is already over 1 at 0.3 eV, the lowest energy that is looked at, so no onset is given.", "The absorption of a small sphere of it in water has no strong, clear peak between 0.5 and 5 eV, but rises to 79 μm² per μm³ by 5 eV. The sphere's plasmon needs ε₁ near −3.5 and a small ε₂."]}, "run_times": {"this_property": ["r²SCAN single point with independent-particle optics (16 atoms, 256 k-points, 128-point k-mesh for the optics, 277 bands, k·p interpolation between the k-points): 7.3 min on 4 vCPUs (Intel Xeon)."]}}